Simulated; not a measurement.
{"formula": "Cs3PuO4(OH)2·H2O", "space_group": "P2_1/c", "property": "band gap", "method": {"name": "HSE06, without phonons or spin–orbit coupling", "program": "dft", "known_error": "We have no test on such magnets, and in our tests on four magnetic dioxides of actinides HSE06 missed the measured gap by 0.3 eV on average."}, "notes": ["The least direct gap is taken within one spin.", "Spin–orbit coupling, which is left out, splits a partly filled f shell, and may change this gap markedly.", "Coordinates of k are in the reciprocal axes of the conventional cell.", "The remaining notes are on the crystal's structure and ground state.", "A partly filled 5f shell has several states in r²SCAN, and a calculation can end in one that is up to 0.1 eV per atom above the lowest, with another gap and another ranking of the magnetic orders.", "r²SCAN puts the filled 5f levels of plutonium too high and the empty ones too low, so the real gap may be much wider than r²SCAN's, as it was by 1.5 to 2 eV in our tests of three dioxides.", "r²SCAN can choose the wrong magnetic order, or give one to a crystal that really has none."], "caution": "The crystal's structure or ground state is in some doubt; see the notes after the results.", "structure": {"cell": {"a": 6.738, "b": 11.729, "c": 14.09, "beta": 117.4}, "sites": [["Cs", "4e", 0.0218, 0.2203, 0.2474], ["Cs", "4e", 0.257, 0.6226, 0.0545], ["Cs", "4e", 0.4581, 0.5398, 0.6294], ["Pu", "4e", 0.3811, 0.2045, 0.5933], ["O", "4e", 0.0401, 0.018, 0.8639], ["O", "4e", 0.0728, 0.1694, 0.0087], ["O", "4e", 0.2134, 0.1147, 0.6399], ["O", "4e", 0.2771, 0.1177, 0.4674], ["O", "4e", 0.3146, 0.5762, 0.8213], ["O", "4e", 0.4528, 0.7042, 0.453], ["O", "4e", 0.4882, 0.2117, 0.2206], ["H", "4e", 0.0409, 0.1196, 0.0548], ["H", "4e", 0.0546, 0.0781, 0.9175], ["H", "4e", 0.0909, 0.5408, 0.7043], ["H", "4e", 0.3061, 0.5192, 0.8688]], "relaxed_in": "r²SCAN", "starting_structure": "a calculated one from the Materials Project"}, "values": {"band_gap_eV": 3.76, "gap_type": "between opposite spins", "valence_top_at": "zone-boundary point k = (0.5, 0, 0)", "conduction_bottom_at": "zone-boundary point k = (0.5, 0, 0)", "least_direct_gap_eV": 3.86, "least_direct_gap_at": "zone-boundary point k = (0.5, 0, 0)", "band_gap_with_spin_orbit_eV": null}, "ground_state": {"method": "r²SCAN", "program": "dft", "energy_above_hull_meV_per_atom": 0, "band_gap_eV": 2.37, "band_gap_with_spin_orbit_eV": 1.89, "magnetic_order": "ferromagnetic", "kind_of_order_is_decided_in_this_method": false}, "notes_on_the_results": {"notes": ["The valence top is in the minority spin, and the conduction bottom in the other.", "HSE06 with spin–orbit coupling isn't set up here for magnets. The change that the coupling makes in r²SCAN would leave a gap of 3.28 eV, but what it does to this partly filled shell there needn't hold in HSE06.", "The remaining notes are on the crystal's structure and ground state.", "The ground state's moments on plutonium are the spins alone, without the orbital moments that spin–orbit coupling brings. The real moments on plutonium, and their order, may be quite different, or they may vanish.", "The magnetic order is undecided, since the lowest states are too close to rank with confidence.", "The ground state's band edges weren't searched for again with spin–orbit coupling, so its gap with that may be too wide."]}, "run_times": {"this_property": ["HSE06 single point with band energies, 2 runs (60 atoms, 6 k-points, bands at 6 k-points, spin-polarised): 16 to 18 min each on 32 vCPUs (AMD EPYC).", "PBEsol+U single point, 2 runs (60 atoms, 4 k-points, spin-polarised): 63 to 77 s each on 4 vCPUs (AMD EPYC).", "PBEsol+U search for the lowest filling of the orbitals (60 atoms, 4 k-points, spin-polarised, light settings): 48 s on 4 vCPUs (AMD EPYC).", "Together these used 18 vCPU-hours."]}}